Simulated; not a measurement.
{"material": "amorphous SiO₂/largely crystalline HfO₂ with an oxide layer of Ho, at 10.9×10¹⁴ cations/cm²", "family": "thinner and thicker dipole layers between amorphous silica and largely crystalline hafnia", "design": {"dopant": "Ho", "codopant": null, "share": 50, "cations": 12}, "added_cations_1e14_per_cm2": {"Ho": 10.88}, "method": "Learned potentials made this structure. NEP89 quenched the two films, and PET-MAD relaxed them, and then, with every mass set to 25 u, melted the middle of the stack at 5000 K, held it at 3200 K for 4.5 ps, cooled it to 1400 K in 9 ps and then to 100 K, and relaxed it. r²SCAN in our DFT code at 500 eV (PAW, Γ point, dipole correction) then relaxed it for up to 12 steps, towards 0.12 eV/Å. Atoms tagged 0 stayed where the potentials put them, and those tagged 2 moved as one body. The undoped stacks' and crystalline oxides' values were calculated beforehand in our DFT code, with the same PAW files. A threshold shift is the vacuum step of a blank, which is the same stack with a layer of HfO₂, less this stack's. The learned potential is poor for open 4f shells, so it melted Y in place of Ho, and only the DFT relaxation tells the two apart. There Ho is trivalent, with its 4f electrons held in the core, so their levels are left out of the gap. The blank's layer has as many cations as this one. What HSE06 adds to the blank is taken from a blank with eight. No cell was tested for whether bonds still join the silica to the hafnia.", "check_against_measurements": "At this dose the method failed its check. With La, Al and Y, mean shifts from the blank were 0.37 V off, where predicting no shift gives 0.29, though the three came out in the measured order. From the stack with no layer, which wasn't the check's zero, they were 0.20 V off. The measured values were interpolated or scaled from other doses, and the other elements and quantities are unchecked at this one. No measured shift was compared for Ho.", "limits": "There is no silicon channel, gate metal or fixed charge, and the layer was put at the interface by hand. The potentials have no explicit long-range electrostatics. PET-MAD's energies favour large dipoles more than r²SCAN's do, so it probably exaggerates differences between layers. The slab's free faces can set its gap. The melt's height is fixed by an assumed volume for each oxide, which the added thickness mostly repeats.", "note": "This is one small glass. Its step scatters from glass to glass by 0.6 to 1.2 V, depending on the layer, so only the mean of many is a prediction. A state's shares are as our DFT code divides it among the atoms, and another division would give other shares.", "caution": "Some of these results are doubtful; see the notes after them.", "zero_of_the_shifts": "The blank only adds HfO₂ to HfO₂, which should shift nothing, yet its vacuum step lies 0.41 ± 0.05 V from that of the stack with no layer, for an unknown cause. So the zero of these shifts is unsure by about that much, and those from the blank were mostly more negative than the measured ones.", "threshold_shift_of_all_cells_V": {"mean": -0.715, "standard_error": 0.075, "cells": 128, "mean_from_the_stack_with_no_layer": -0.305}, "r2SCAN": {"vacuum_step_hafnia_less_silica_eV": -1.106, "slab_gap_eV": 4.434, "highest_filled_state_shares": {"Si": 0.03, "O": 0.96, "Hf": 0.0, "Ho": 0.01}, "lowest_empty_state_shares": {"Si": 0.0, "O": 0.41, "Hf": 0.57, "Ho": 0.02}, "threshold_shift_V": -0.348, "largest_force_left_eV_per_angstrom": 0.066, "dopants": {"Ho": {"effective_coordination_number": 5.34, "oxygen_bond_angstrom": 2.266, "share_of_its_oxygens_on_Si": 0.57, "share_of_its_oxygens_on_Hf": 0.53}}, "Si_O_Si_bridges": 35, "oxygens_on_one_Si": 26, "O_O_bonds": 0}, "structure_from_the_learned_potentials": {"cell_angstrom": [10.5, 10.5, 30.0], "elements": "Si O Si O O O O O O Si O O Si O O O Si O O O Si O O O Si O O O O O Si O Si Si Si Si Si Si O O O O O Si Si O O O Si O O Si O Si Si O O Si O Si O O O O Si O O O O O Si O O O O Hf O O O O Hf O O Hf O Hf Hf O O O O O Hf O Hf O Hf O Hf Hf Hf O Hf O Hf O Hf O Hf O O Hf O O Hf O Hf O O O O O O Hf Hf Hf Hf O O O O Hf O O O O O O O O O Hf O O Ho Ho O O O Ho Ho O O Ho O O O O O Ho O Ho Ho O O O Ho Ho O O Ho Ho O O", "tags": "110101100111101110000000111110101111000111001001001010011001101110010001122221121222121211112112111212122211222112112211121112211222222211112212111111111111111111111111111111", "positions_angstrom": [[6.486, 5.936, 11.172], [3.414, 2.762, 14.27], [9.562, 9.841, 6.316], [10.314, 6.675, 11.435], [8.583, 8.67, 5.708], [0.22, 2.432, 15.048], [8.637, 7.455, 16.037], [3.155, 3.699, 7.871], [9.185, 4.072, 5.611], [0.305, 5.771, 15.862], [1.087, 9.141, 10.707], [9.332, 8.856, 12.235], [8.067, 7.391, 9.236], [2.905, 9.26, 7.603], [5.827, 4.249, 14.449], [3.948, 1.242, 9.333], [9.727, 2.292, 13.808], [1.441, 1.63, 7.306], [7.373, 2.01, 5.79], [2.531, 6.176, 7.321], [7.741, 3.559, 6.242], [5.068, 5.57, 7.6], [2.299, 7.861, 5.38], [6.284, 1.317, 8.062], [9.088, 9.015, 15.792], [8.863, 3.754, 10.287], [9.316, 8.324, 9.633], [1.275, 2.991, 9.603], [1.685, 4.879, 15.599], [8.574, 0.166, 7.332], [5.963, 0.146, 12.086], [7.752, 3.458, 7.897], [5.78, 5.703, 15.097], [5.55, 1.261, 9.528], [3.677, 4.976, 11.314], [3.683, 2.174, 12.759], [7.122, 0.737, 6.805], [2.515, 6.272, 5.703], [0.587, 4.054, 7.326], [0.052, 9.244, 15.22], [2.345, 5.409, 12.122], [3.43, 5.396, 9.76], [2.121, 0.061, 5.402], [1.067, 1.28, 5.737], [8.731, 10.144, 13.052], [4.037, 5.784, 5.226], [10.129, 0.573, 5.403], [2.915, 8.539, 14.159], [3.575, 5.255, 8.155], [0.416, 9.106, 6.827], [4.282, 6.405, 15.4], [7.108, 8.424, 6.406], [6.324, 2.319, 10.466], [5.492, 5.781, 6.04], [1.964, 9.177, 6.277], [7.033, 7.324, 10.525], [5.651, 9.368, 12.937], [1.657, 3.068, 8.043], [7.347, 8.009, 7.966], [7.915, 4.424, 9.178], [8.566, 5.89, 8.814], [6.373, 9.893, 6.247], [9.49, 4.937, 16.306], [8.144, 9.392, 14.387], [10.3, 8.225, 10.936], [0.985, 2.749, 5.028], [1.237, 5.369, 5.155], [6.521, 4.834, 9.967], [6.233, 7.219, 5.774], [6.572, 4.59, 5.714], [0.334, 4.105, 5.725], [4.97, 5.886, 11.773], [0.922, 9.354, 20.061], [2.527, 8.157, 23.151], [0.764, 3.224, 24.966], [4.276, 7.044, 23.438], [6.021, 5.637, 22.952], [9.615, 6.783, 18.978], [6.541, 6.901, 14.307], [7.78, 0.417, 24.903], [5.815, 0.485, 20.711], [4.272, 3.228, 24.965], [0.77, 0.415, 24.909], [4.27, 1.793, 23.44], [5.735, 8.559, 17.071], [0.776, 7.041, 23.445], [8.022, 2.996, 19.947], [7.768, 3.227, 24.962], [7.855, 7.102, 21.359], [10.013, 4.006, 20.306], [0.783, 6.938, 16.862], [2.43, 1.181, 19.083], [9.518, 4.376, 24.539], [3.846, 2.69, 17.013], [6.147, 6.009, 20.785], [2.514, 0.38, 22.954], [1.149, 7.834, 18.616], [2.617, 6.63, 19.027], [6.662, 10.302, 17.643], [2.518, 4.376, 24.54], [2.563, 0.055, 20.843], [6.02, 2.908, 23.144], [9.452, 5.871, 20.818], [4.268, 5.668, 24.906], [0.766, 1.79, 23.437], [4.282, 8.476, 24.966], [8.132, 6.069, 17.608], [4.674, 5.035, 19.632], [6.021, 4.378, 24.534], [7.775, 8.476, 24.964], [6.026, 8.16, 23.143], [3.387, 0.205, 17.388], [9.444, 1.685, 19.081], [9.519, 5.636, 22.959], [2.738, 5.681, 20.783], [7.619, 4.636, 20.972], [9.529, 9.629, 24.535], [9.529, 8.158, 23.151], [4.323, 6.808, 21.38], [7.301, 10.071, 19.578], [7.85, 1.452, 21.366], [0.78, 8.473, 24.972], [2.612, 1.034, 12.459], [2.094, 2.881, 15.955], [0.804, 2.632, 19.567], [7.771, 1.792, 23.433], [6.029, 9.626, 24.535], [0.858, 6.582, 21.194], [4.095, 1.644, 21.265], [6.023, 0.384, 22.952], [7.767, 5.669, 24.912], [7.776, 7.043, 23.439], [4.272, 0.417, 24.908], [2.517, 2.904, 23.154], [9.524, 0.383, 22.948], [2.512, 5.632, 22.956], [8.093, 4.111, 18.219], [6.167, 2.385, 19.793], [2.638, 8.934, 17.75], [0.774, 1.389, 21.229], [0.77, 5.665, 24.916], [2.527, 9.626, 24.54], [4.269, 9.617, 20.816], [9.518, 2.911, 23.146], [4.734, 6.797, 17.856], [0.353, 4.458, 10.99], [7.062, 1.676, 16.878], [2.133, 0.812, 15.934], [9.939, 3.289, 12.575], [5.538, 2.285, 15.417], [8.649, 6.95, 13.538], [6.327, 5.624, 16.646], [3.88, 3.401, 11.675], [9.411, 10.493, 20.637], [6.688, 6.704, 18.963], [8.61, 9.921, 17.016], [4.882, 0.181, 15.928], [0.125, 6.357, 14.332], [5.264, 1.506, 12.873], [9.096, 2.676, 16.808], [4.978, 0.504, 18.662], [4.175, 2.88, 19.264], [1.613, 10.259, 14.088], [0.842, 2.985, 17.575], [9.958, 0.7, 13.276], [7.56, 5.422, 12.28], [7.492, 3.128, 12.019], [5.065, 8.661, 14.828], [2.324, 3.833, 20.19], [8.2, 2.46, 14.314], [2.314, 10.462, 9.26], [2.401, 6.463, 14.06], [5.72, 10.398, 10.509], [7.596, 0.527, 12.292]]}, "structure_after_r2SCAN": {"cell_angstrom": [10.5, 10.5, 30.0], "elements": "Si O Si O O O O O O Si O O Si O O O Si O O O Si O O O Si O O O O O Si O Si Si Si Si Si Si O O O O O Si Si O O O Si O O Si O Si Si O O Si O Si O O O O Si O O O O O Si O O O O Hf O O O O Hf O O Hf O Hf Hf O O O O O Hf O Hf O Hf O Hf Hf Hf O Hf O Hf O Hf O Hf O O Hf O O Hf O Hf O O O O O O Hf Hf Hf Hf O O O O Hf O O O O O O O O O Hf O O Ho Ho O O O Ho Ho O O Ho O O O O O Ho O Ho Ho O O O Ho Ho O O Ho Ho O O", "tags": "110101100111101110000000111110101111000111001001001010011001101110010001122221121222121211112112111212122211222112112211121112211222222211112212111111111111111111111111111111", "positions_angstrom": [[6.65, 5.866, 11.13], [3.793, 2.574, 14.056], [9.562, 9.841, 6.316], [10.533, 6.564, 11.222], [8.583, 8.67, 5.708], [0.599, 2.132, 14.783], [9.026, 7.129, 15.711], [3.155, 3.699, 7.871], [9.185, 4.072, 5.611], [0.658, 5.412, 15.532], [1.25, 9.069, 10.62], [9.503, 8.661, 12.051], [8.156, 7.356, 9.164], [2.905, 9.26, 7.603], [6.297, 3.933, 14.007], [4.066, 1.212, 9.443], [10.024, 2.022, 13.611], [1.441, 1.63, 7.306], [7.373, 2.01, 5.79], [2.531, 6.176, 7.321], [7.741, 3.559, 6.242], [5.068, 5.57, 7.6], [2.299, 7.861, 5.38], [6.284, 1.317, 8.062], [9.482, 8.699, 15.53], [8.999, 3.738, 10.228], [9.463, 8.254, 9.48], [1.342, 2.923, 9.602], [2.048, 4.545, 15.316], [8.574, 0.166, 7.332], [6.258, -0.048, 11.93], [7.752, 3.458, 7.897], [6.179, 5.365, 14.742], [5.675, 1.224, 9.552], [3.868, 4.828, 11.246], [3.987, 1.986, 12.551], [7.122, 0.737, 6.805], [2.515, 6.272, 5.703], [0.587, 4.054, 7.326], [0.394, 8.886, 14.821], [2.529, 5.164, 12.082], [3.522, 5.383, 9.756], [2.121, 0.061, 5.402], [1.067, 1.28, 5.737], [8.982, 9.955, 12.89], [4.037, 5.784, 5.226], [10.129, 0.573, 5.403], [3.298, 8.307, 13.929], [3.575, 5.255, 8.155], [0.416, 9.106, 6.827], [4.67, 6.019, 15.108], [7.108, 8.424, 6.406], [6.515, 2.237, 10.479], [5.492, 5.781, 6.04], [1.964, 9.177, 6.277], [7.187, 7.268, 10.5], [6.016, 9.126, 12.724], [1.657, 3.068, 8.043], [7.347, 8.009, 7.966], [8.019, 4.407, 9.155], [8.627, 5.864, 8.709], [6.373, 9.893, 6.247], [9.871, 4.572, 16.0], [8.437, 9.204, 14.246], [10.476, 8.116, 10.752], [0.985, 2.749, 5.028], [1.237, 5.369, 5.155], [6.609, 4.791, 9.912], [6.233, 7.219, 5.774], [6.572, 4.59, 5.714], [0.334, 4.105, 5.725], [5.134, 5.772, 11.764], [1.353, 8.99, 19.7], [2.999, 7.768, 22.775], [1.236, 2.835, 24.59], [4.748, 6.654, 23.062], [6.493, 5.248, 22.576], [10.05, 6.382, 18.6], [6.895, 6.654, 14.065], [8.252, 0.028, 24.527], [6.262, 0.11, 20.358], [4.744, 2.839, 24.589], [1.242, 0.026, 24.533], [4.741, 1.403, 23.064], [6.11, 8.195, 16.761], [1.248, 6.652, 23.069], [8.465, 2.63, 19.624], [8.239, 2.837, 24.586], [8.32, 6.731, 20.977], [10.459, 3.629, 19.975], [1.194, 6.626, 16.462], [2.875, 0.832, 18.731], [9.99, 3.987, 24.164], [4.269, 2.314, 16.715], [6.609, 5.639, 20.419], [2.986, -0.009, 22.579], [1.59, 7.479, 18.255], [3.088, 6.289, 18.63], [7.077, 9.937, 17.316], [2.989, 3.986, 24.164], [3.007, -0.322, 20.482], [6.491, 2.519, 22.769], [9.92, 5.499, 20.455], [4.74, 5.278, 24.53], [1.237, 1.401, 23.062], [4.754, 8.086, 24.59], [8.548, 5.698, 17.27], [5.129, 4.653, 19.269], [6.492, 3.988, 24.158], [8.247, 8.087, 24.588], [6.498, 7.771, 22.767], [3.805, -0.111, 17.043], [9.887, 1.318, 18.744], [9.99, 5.247, 22.583], [3.213, 5.328, 20.389], [8.077, 4.276, 20.633], [10.0, 9.239, 24.16], [10.001, 7.769, 22.775], [4.794, 6.44, 21.005], [7.732, 9.703, 19.242], [8.325, 1.073, 21.005], [1.252, 8.084, 24.596], [2.894, 0.861, 12.243], [2.484, 2.567, 15.677], [1.257, 2.277, 19.241], [8.243, 1.403, 23.058], [6.5, 9.236, 24.159], [1.332, 6.213, 20.798], [4.533, 1.265, 20.895], [6.495, -0.006, 22.576], [8.238, 5.28, 24.536], [8.247, 6.654, 23.063], [4.744, 0.028, 24.532], [2.989, 2.515, 22.778], [9.996, -0.006, 22.572], [2.984, 5.243, 22.58], [8.51, 3.75, 17.906], [6.61, 2.03, 19.491], [2.991, 8.642, 17.379], [1.227, 1.002, 20.872], [1.242, 5.276, 24.541], [2.999, 9.237, 24.164], [4.71, 9.248, 20.441], [9.99, 2.521, 22.77], [5.187, 6.376, 17.499], [0.491, 4.374, 10.972], [7.473, 1.318, 16.616], [2.546, 0.494, 15.58], [10.095, 3.091, 12.432], [5.959, 1.964, 15.162], [9.006, 6.767, 13.309], [6.74, 5.196, 16.279], [4.148, 3.251, 11.509], [9.867, 10.144, 20.257], [7.107, 6.341, 18.587], [9.09, 9.552, 16.814], [5.342, -0.134, 15.616], [0.445, 5.977, 14.004], [5.529, 1.265, 12.738], [9.502, 2.314, 16.547], [5.415, 0.163, 18.324], [4.626, 2.494, 18.938], [1.958, 9.975, 13.773], [1.233, 2.648, 17.277], [10.259, 0.461, 13.039], [7.828, 5.315, 12.112], [7.689, 3.053, 12.03], [5.421, 8.35, 14.564], [2.785, 3.476, 19.828], [8.529, 2.141, 14.221], [2.417, 10.477, 9.271], [2.738, 6.251, 13.932], [5.943, 10.289, 10.364], [7.87, 0.365, 12.142]]}, "notes_on_the_results": {"known_limit": "Where our DFT code holds a lanthanide's 4f shell in the core, it uses pslibrary's PAW files with an added f projector. That projector was set by agreement with VASP, so a repeat in VASP isn't wholly independent. "}, "run_times": ["melt and quench of 2 cells with the learned potential PET-MAD, 64 runs (174 atoms): 2,765 to 5,926 s each on 4 vCPUs (AMD EPYC, Intel Xeon).", "r²SCAN relaxation in our DFT code, 128 runs (174 atoms): 174 to 1,104 s each on 16 vCPUs (AMD EPYC, Intel Xeon).", "HSE06 single point in our DFT code, 4 runs (174 atoms): 585 to 1,023 s each on 16 vCPUs (AMD EPYC, Intel Xeon)."]}